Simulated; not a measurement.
{"material": "amorphous C₅₃B₄₇ at 2.710 g/cm³", "nominal_atomic_percent": {"B": 47.0, "C": 53.0}, "how_its_cells_were_made": "Learned potentials (NEPs) cooled 6 melts of about 100 atoms (starting temperature 3700 to 3900 K) at 8.1 to 34 K/ps, at the stated density. Of several coolings of each, the amorphous one of lowest energy was annealed by the learned potential PET-MAD. The amorphous ones were 6 from NEP89. VASP, in r²SCAN+rVV10 without spin, then relaxed each glass's atoms at 0 K. Springs hindered gas molecules from forming while it was hot. The density is an input. So fast a quench leaves far more dangling bonds than a real film has, and the composition may really crystallise or unmix.", "cell": "Number 6 of 6. One cell's values scatter about the glass's.", "atoms_in_the_cell": {"B": 48, "C": 54}, "structure": {"method": "A learned potential's quench, last relaxed in r²SCAN+rVV10 by our DFT code.", "cubic_cell_side_angstrom": 8.944, "positions_angstrom": {"B": [[1.0, 5.6, 1.39], [3.34, 3.82, 4.0], [6.96, 1.79, 5.55], [6.08, 6.07, 0.26], [8.36, 3.72, 4.15], [3.7, 0.12, 7.45], [6.54, 6.26, 3.65], [3.36, 5.68, 0.06], [8.61, 5.84, 0.17], [8.49, 6.7, 5.22], [6.66, 8.76, 6.7], [4.39, 3.75, 7.1], [1.2, 6.82, 0.12], [8.66, 5.46, 3.67], [3.25, 8.9, 1.86], [1.81, 6.13, 6.15], [1.48, 1.2, 7.26], [6.93, 3.31, 6.6], [8.17, 2.64, 8.91], [7.94, 8.14, 0.84], [8.6, 4.2, 1.35], [2.67, 0.29, 4.77], [4.98, 7.0, 4.15], [1.89, 3.68, 7.07], [2.1, 4.7, 2.45], [2.15, 3.34, 8.86], [3.98, 1.86, 3.25], [5.84, 8.34, 2.05], [1.75, 7.13, 3.3], [5.09, 3.89, 0.72], [4.02, 7.63, 6.39], [0.66, 2.53, 7.91], [4.9, 7.81, 7.99], [5.76, 7.33, 6.49], [3.9, 5.58, 7.34], [6.04, 2.41, 4.04], [0.68, 2.54, 0.86], [8.66, 4.96, 7.33], [7.68, 4.3, 8.79], [0.45, 8.91, 3.76], [3.97, 5.75, 4.63], [8.15, 6.84, 7.57], [8.87, 4.99, 5.47], [7.1, 1.25, 1.71], [3.77, 6.56, 3.0], [5.75, 4.0, 4.45], [1.4, 0.86, 2.74], [6.32, 3.77, 2.64]], "C": [[5.83, 4.4, 7.15], [2.37, 6.42, 0.96], [6.27, 2.22, 2.5], [3.12, 2.21, 0.42], [1.07, 4.89, 6.56], [4.0, 2.58, 6.03], [3.68, 4.9, 2.92], [7.11, 1.55, 0.2], [5.45, 7.01, 2.64], [5.11, 8.06, 5.25], [7.06, 3.27, 5.01], [5.96, 1.23, 6.78], [2.35, 0.25, 8.22], [0.23, 7.93, 6.98], [8.11, 8.26, 3.3], [7.76, 7.05, 3.95], [2.87, 0.88, 3.27], [4.07, 0.11, 5.52], [7.7, 5.87, 6.34], [2.05, 3.29, 4.65], [8.17, 8.93, 6.49], [4.57, 6.42, 8.5], [1.11, 8.29, 8.32], [6.2, 5.76, 6.23], [2.49, 0.9, 0.64], [4.92, 1.76, 1.93], [7.82, 4.34, 2.74], [4.33, 2.59, 0.86], [5.59, 5.93, 1.74], [5.0, 4.66, 2.1], [1.77, 1.28, 5.76], [4.78, 0.31, 1.34], [1.07, 5.78, 3.0], [0.34, 8.84, 0.49], [4.52, 2.87, 4.55], [8.21, 3.35, 7.52], [8.28, 1.01, 5.56], [6.13, 1.12, 8.3], [0.7, 2.9, 4.42], [1.37, 3.9, 1.32], [6.15, 4.56, 8.67], [3.35, 6.21, 6.04], [5.13, 0.18, 8.84], [3.19, 4.33, 8.05], [7.3, 8.75, 2.19], [0.55, 1.63, 5.07], [1.53, 8.05, 4.55], [1.07, 1.01, 1.21], [5.67, 5.53, 4.78], [7.42, 6.95, 0.0], [0.92, 7.32, 5.74], [2.77, 7.39, 2.1], [2.51, 2.64, 5.88], [4.48, 1.22, 6.48]]}}, "density": {"method": "It's an input.", "g_per_cm3": 2.71}, "pressure": {"method": "The static pressure at that density, in r²SCAN+rVV10 by our DFT code.", "known_error": "It was within 1.5 GPa of VASP's in 19 films. It depends on the quench, and isn't a prediction of a deposited film's stress.", "gpa": 8.5}, "thermal_conductivity": {"method": "Calculated by the harmonic theory of Allen and Feldman, in r²SCAN+rVV10 without spin, by our plane-wave PAW DFT code. That relaxed the cell's atoms again at its volume, to 0.003 eV/Å, and found its force constants by perturbation theory, at 500 eV and the k-point (¼, ¼, ¼). They were interpolated to 4×4×4 wavevectors. The long-ranged forces of the Born charges are left out in this cell, where the filled and empty levels at that k-point, which may be a defect's, lie within 0.5 eV, and the levels there are smeared by 0.05 eV. A mode's diffusivity sums its couplings to the others by the heat flux, and we gave that sum's delta function a Gaussian's standard deviation of 2.4 meV, which is four spacings of the lower half of the modes. The modes have Bose–Einstein statistics, and the structure is frozen at every temperature. Anharmonicity, the long free paths of sound waves, any electrons' heat and a film's interfaces are left out.", "known_error": "It failed its check, and can read far too low. For 17 films of silicon nitride, silicon and carbon at room temperature, it gave a median 0.7 of the measured value, and 0.4 to 1.0 for eight in ten. It told them apart no better than one constant does. Hydrogenated silicon came out at a third of the measured value, and a bulk diamond-like carbon at under a tenth. Three carbon films read 0.8 to 1.5 at room temperature, and 0.4 to 0.9 at 100 K.", "cautions": ["Some of these results are doubtful; see the notes after them."], "at_300_k_w_per_m_k": 1.94, "along_x_y_and_z_at_300_k_w_per_m_k": [2.13, 1.89, 1.82], "by_temperature_w_per_m_k": {"100 K": 0.477, "150 K": 0.9, "200 K": 1.31, "250 K": 1.66, "300 K": 1.94, "400 K": 2.35, "500 K": 2.6, "600 K": 2.76}, "notes_on_the_results": {"cautions": ["In this cell, halving or doubling the Gaussian changes the value at 300 K by 10%.", "In this cell, halving or doubling the Gaussian changes the value at 100 K by 31%."]}}, "run_times": ["r²SCAN+rVV10 relaxation, perturbation theory and Allen–Feldman sums in our DFT code (102 atoms): 278 s on 16 vCPUs (AMD EPYC)."]}